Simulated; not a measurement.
{"material": "amorphous Y₀.₉Si₀.₁O₁.₅₅ on GaSb", "family": "amorphous insulators on silicon, germanium and other cubic channels", "design": {"channel": "GaSb", "host": "Y", "guest": "Si", "share": 0.1, "nitrogen": 0}, "what": "one periodic stack of amorphous Y₀.₉Si₀.₁O₁.₅₅ and GaSb(001), with two interfaces", "formula": "Ga48Y54O105Sb40Si6", "method": "A stack is periodic, with two abrupt interfaces on GaSb(001), and has no native oxide, interlayer, hydrogen or fixed charge. Both of the channel's faces end in Ga. The insulator has just enough extra anions to take the electrons of the faces' cut bonds. The insulator was melted and quenched between the faces by the learned potential PET-MAD, with every mass set to 25 u, under restraints that keep the channel whole, its back bonds free of anions, the anions apart and the film unpolarised. Then r²SCAN relaxed it for up to about eight steps at one k-point, with the channel's inner planes held, and lined up the two sides by the potentials at their atoms. The insulator's edges are medians over 6 cells of the glass alone, which PET-MAD quenched and r²SCAN relaxed. They are from PBE0 with 1/ε∞ of exact exchange, in one snapshot of PET-MAD's zero-point and 300 K vibrations. The channel's edges are HSE06's at r²SCAN's lattice, with the valence edge raised as spin–orbit coupling raises r²SCAN's. The code is our DFT code, but for the channel's lattice and spin–orbit shift and the glass's ε∞, which are VASP's.", "check_against_measurements": {"summary": "This method failed its check, against internal photoemission from one group on 12 channels and photoemission from seven groups on silicon. Between channels, a change in the insulator's conduction edge over the channel's valence edge was 0.68 eV off (root mean square), where 0.5 was allowed and predicting no change gives 0.70. A change of insulator was 0.69 eV off for electrons, against 0.64, and 0.87 for holes, against 0.92. Without silica, both were about twice as far off as predicting no change. Against internal photoemission, the conduction edges of insulators other than silica lay 0.5 eV too low on silicon, on average, and 0.5 eV too high on germanium. Barriers for holes were 0.7 eV too high on average, and Al₂O₃'s and HfO₂'s on silicon 0.9 to 2.3 eV too high. Nine of the alloy channels weren't compared, SiGe among them. The channel's gap, which the barrier for electrons subtracts, is unchecked, as are the density, the permittivity and the bonds.", "properties": {}}, "caveats": ["The potential feels no long-range field, and it sets where the ions near the interface end up, and so the interface's dipole. Melting eight pairs again in r²SCAN moved their mean barriers by up to 0.7 eV, and the standard errors leave that out.", "A stack has a gap if r²SCAN gives it over 0.3 eV at its one k-point. The others are averaged in, and the mean is unsound if they are the majority.", "By our own rule, a cell is partly crystallised if its cations' strongest Bragg peak is over half a perfect crystal's. Glassy ones have 0.15 to 0.4 of it, and some lie between.", "The hybrid's gaps of these glasses can miss those of real films by about 2 eV either way. Silica's is 9.9 eV against a measured 8.9 (Afanas'ev and Stesmans, 2000)."], "this_stack": {"electron_barrier_ev": 2.404, "hole_barrier_ev": 3.106, "r2scan_gap_at_one_k_point_ev": 1.121}, "mean_of_all_stacks": {"electron_barrier_ev": 2.394, "hole_barrier_ev": 3.114, "percent_with_a_gap": 100.0}, "partly_crystallised": false, "strongest_bragg_peak_of_the_cations": 0.233, "mean_atom_of_the_channel_faces": {"bonds_to_insulator_anions": 2.062, "bonds_to_insulator_cations": 0.0, "bonds_along_the_face": 0.0, "share_with_under_four_bonds": 0.0}, "largest_force_left_ev_angstrom": 0.044, "quench_ps": 13.8, "structure_from_learned_potential": {"lattice_angstrom": [[12.272, 0.0, 0.0], [0.0, 12.272, 0.0], [0.0, 0.0, 33.849]], "sites_fractional": [["Ga", 0.0363, 0.0204, 0.4598], ["Ga", 0.2008, 0.2477, 0.4576], ["Ga", 0.9721, 0.4876, 0.4462], ["Ga", 0.2735, 0.7858, 0.4458], ["Ga", 0.4629, 0.9971, 0.457], ["Ga", 0.7981, 0.2922, 0.4599], ["Ga", 0.5144, 0.5041, 0.4495], ["Ga", 0.7011, 0.7281, 0.4663], ["Sb", 0.116, 0.3787, 0.4042], ["Sb", 0.3591, 0.1386, 0.4117], ["Sb", 0.121, 0.8843, 0.4066], ["Sb", 0.3735, 0.623, 0.4077], ["Sb", 0.6368, 0.3685, 0.4094], ["Sb", 0.8843, 0.13, 0.4135], ["Sb", 0.6181, 0.8823, 0.4162], ["Sb", 0.8534, 0.6361, 0.4117], ["Ga", 0.9968, 0.2464, 0.3618], ["Ga", 0.2518, 0.0065, 0.3626], ["Ga", 0.9934, 0.7472, 0.3644], ["Ga", 0.2499, 0.5008, 0.362], ["Ga", 0.4981, 0.2466, 0.3644], ["Ga", 0.7507, 0.0012, 0.3674], ["Ga", 0.504, 0.7531, 0.3651], ["Ga", 0.7501, 0.5023, 0.3627], ["Sb", 0.125, 0.125, 0.3172], ["Sb", 0.375, 0.375, 0.3172], ["Sb", 0.125, 0.625, 0.3172], ["Sb", 0.375, 0.875, 0.3172], ["Sb", 0.625, 0.125, 0.3172], ["Sb", 0.875, 0.375, 0.3172], ["Sb", 0.625, 0.625, 0.3172], ["Sb", 0.875, 0.875, 0.3172], ["Ga", 0.0, 0.0, 0.2719], ["Ga", 0.25, 0.25, 0.2719], ["Ga", 0.0, 0.5, 0.2719], ["Ga", 0.25, 0.75, 0.2719], ["Ga", 0.5, 0.0, 0.2719], ["Ga", 0.75, 0.25, 0.2719], ["Ga", 0.5, 0.5, 0.2719], ["Ga", 0.75, 0.75, 0.2719], ["Sb", 0.125, 0.375, 0.2266], ["Sb", 0.375, 0.125, 0.2266], ["Sb", 0.125, 0.875, 0.2266], ["Sb", 0.375, 0.625, 0.2266], ["Sb", 0.625, 0.375, 0.2266], ["Sb", 0.875, 0.125, 0.2266], ["Sb", 0.625, 0.875, 0.2266], ["Sb", 0.875, 0.625, 0.2266], ["Ga", 0.0, 0.25, 0.1813], ["Ga", 0.25, 0.0, 0.1813], ["Ga", 0.0, 0.75, 0.1813], ["Ga", 0.25, 0.5, 0.1813], ["Ga", 0.5, 0.25, 0.1813], ["Ga", 0.75, 0.0, 0.1813], ["Ga", 0.5, 0.75, 0.1813], ["Ga", 0.75, 0.5, 0.1813], ["Sb", 0.125, 0.125, 0.136], ["Sb", 0.375, 0.375, 0.136], ["Sb", 0.125, 0.625, 0.136], ["Sb", 0.375, 0.875, 0.136], ["Sb", 0.625, 0.125, 0.136], ["Sb", 0.875, 0.375, 0.136], ["Sb", 0.625, 0.625, 0.136], ["Sb", 0.875, 0.875, 0.136], ["Ga", 0.9954, 0.0026, 0.089], ["Ga", 0.2587, 0.2485, 0.0882], ["Ga", 0.0021, 0.4976, 0.0908], ["Ga", 0.2516, 0.7514, 0.0885], ["Ga", 0.491, 0.0102, 0.0905], ["Ga", 0.7476, 0.2549, 0.0904], ["Ga", 0.499, 0.4982, 0.0893], ["Ga", 0.749, 0.7571, 0.0907], ["Sb", 0.129, 0.3779, 0.0432], ["Sb", 0.3752, 0.1241, 0.0386], ["Sb", 0.1279, 0.8854, 0.0415], ["Sb", 0.372, 0.6181, 0.0419], ["Sb", 0.6287, 0.379, 0.0414], ["Sb", 0.8634, 0.1285, 0.0438], ["Sb", 0.6205, 0.8878, 0.047], ["Sb", 0.8817, 0.6318, 0.0482], ["Ga", 0.0026, 0.2443, 0.0024], ["Ga", 0.1917, 0.0377, 0.9845], ["Ga", 0.0296, 0.724, 0.9977], ["Ga", 0.2239, 0.5172, 0.9917], ["Ga", 0.5358, 0.2315, 0.9932], ["Ga", 0.7288, 0.0166, 0.995], ["Ga", 0.5169, 0.7416, 0.0044], ["Ga", 0.7251, 0.5417, 0.0032], ["O", 0.0843, 0.3287, 0.6429], ["Y", 0.8847, 0.4447, 0.9193], ["O", 0.3221, 0.0018, 0.5642], ["O", 0.1205, 0.9206, 0.7684], ["O", 0.9149, 0.3782, 0.4796], ["O", 0.4818, 0.255, 0.7776], ["O", 0.4137, 0.459, 0.7445], ["Y", 0.9072, 0.1455, 0.5256], ["O", 0.8063, 0.9176, 0.9662], ["O", 0.3947, 0.6396, 0.5452], ["O", 0.6146, 0.3371, 0.6433], ["Y", 0.1191, 0.2385, 0.8293], ["Y", 0.5121, 0.8497, 0.7879], ["Y", 0.2791, 0.0175, 0.7767], ["O", 0.3654, 0.8845, 0.4726], ["Si", 0.3032, 0.8084, 0.8656], ["Y", 0.7197, 0.149, 0.6097], ["Si", 0.2068, 0.3224, 0.6247], ["Y", 0.1436, 0.4774, 0.7746], ["Y", 0.4981, 0.0305, 0.5594], ["O", 0.6731, 0.4254, 0.7337], ["O", 0.4576, 0.0234, 0.7979], ["Y", 0.5548, 0.2609, 0.5143], ["Y", 0.7845, 0.7387, 0.9548], ["O", 0.1803, 0.5677, 0.5403], ["O", 0.046, 0.564, 0.4856], ["Y", 0.7555, 0.8814, 0.8579], ["Y", 0.4811, 0.0038, 0.9346], ["O", 0.5104, 0.089, 0.4975], ["Y", 0.9503, 0.6962, 0.8704], ["Y", 0.1925, 0.9307, 0.621], ["O", 0.8353, 0.9946, 0.8174], ["O", 0.847, 0.4952, 0.8516], ["O", 0.1593, 0.6542, 0.9795], ["O", 0.2615, 0.459, 0.9433], ["O", 0.6099, 0.9216, 0.9025], ["O", 0.5024, 0.3001, 0.9463], ["Si", 0.3224, 0.798, 0.7097], ["O", 0.6219, 0.1092, 0.9669], ["O", 0.3911, 0.2647, 0.5499], ["Y", 0.9169, 0.7041, 0.7674], ["O", 0.2046, 0.4287, 0.7196], ["O", 0.2449, 0.6104, 0.6453], ["O", 0.9489, 0.3145, 0.8704], ["O", 0.9597, 0.324, 0.9589], ["O", 0.2098, 0.3982, 0.5849], ["O", 0.9784, 0.5033, 0.577], ["O", 0.2687, 0.78, 0.5927], ["Y", 0.117, 0.6814, 0.6916], ["O", 0.2026, 0.7363, 0.4921], ["O", 0.8243, 0.5519, 0.7684], ["O", 0.1602, 0.9251, 0.9444], ["Y", 0.402, 0.6648, 0.6128], ["O", 0.8178, 0.3055, 0.8082], ["Y", 0.3387, 0.5127, 0.6887], ["Y", 0.0173, 0.9558, 0.8279], ["O", 0.0222, 0.1233, 0.7968], ["O", 0.0565, 0.8123, 0.6181], ["O", 0.0101, 0.6008, 0.6518], ["O", 0.6011, 0.9297, 0.7376], ["Y", 0.558, 0.4146, 0.8902], ["O", 0.9579, 0.9833, 0.5046], ["O", 0.2161, 0.3299, 0.5031], ["O", 0.8545, 0.2587, 0.6392], ["O", 0.5928, 0.6223, 0.4676], ["O", 0.5254, 0.6897, 0.7589], ["O", 0.7434, 0.6235, 0.7026], ["O", 0.3597, 0.8887, 0.8986], ["O", 0.0774, 0.0352, 0.6598], ["O", 0.9573, 0.7849, 0.7068], ["Si", 0.1144, 0.6525, 0.5114], ["O", 0.6925, 0.1906, 0.7499], ["Y", 0.9667, 0.9497, 0.934], ["Y", 0.4236, 0.2081, 0.8376], ["O", 0.8755, 0.0247, 0.7251], ["Y", 0.3373, 0.4498, 0.5396], ["Y", 0.2125, 0.5316, 0.8837], ["O", 0.4212, 0.7956, 0.6786], ["O", 0.8246, 0.7373, 0.82], ["O", 0.8151, 0.557, 0.9601], ["O", 0.5834, 0.202, 0.5731], ["O", 0.462, 0.4669, 0.5899], ["O", 0.347, 0.1234, 0.732], ["Y", 0.5803, 0.7135, 0.6977], ["Y", 0.7024, 0.6152, 0.8376], ["O", 0.2374, 0.3273, 0.7954], ["O", 0.2158, 0.8792, 0.8415], ["O", 0.217, 0.1941, 0.6108], ["O", 0.0459, 0.5512, 0.892], ["Y", 0.2186, 0.1489, 0.5481], ["O", 0.2559, 0.7093, 0.8943], ["O", 0.8529, 0.4335, 0.6989], ["O", 0.257, 0.1164, 0.8293], ["Y", 0.3269, 0.284, 0.9285], ["O", 0.7463, 0.2289, 0.5058], ["Y", 0.858, 0.714, 0.6539], ["Y", 0.1914, 0.7484, 0.788], ["Y", 0.7006, 0.1927, 0.9075], ["O", 0.6374, 0.6629, 0.9864], ["O", 0.8709, 0.0731, 0.5815], ["O", 0.4469, 0.8062, 0.9606], ["Y", 0.8359, 0.6059, 0.5603], ["O", 0.669, 0.1189, 0.6718], ["Y", 0.631, 0.5092, 0.6215], ["Y", 0.3257, 0.3015, 0.7424], ["O", 0.5987, 0.2571, 0.8547], ["O", 0.9657, 0.7631, 0.9502], ["O", 0.4983, 0.5822, 0.6648], ["O", 0.5713, 0.5934, 0.8887], ["O", 0.3858, 0.3643, 0.8751], ["Si", 0.902, 0.3841, 0.8319], ["O", 0.2841, 0.675, 0.7257], ["O", 0.5791, 0.4848, 0.8199], ["O", 0.062, 0.0492, 0.8819], ["Y", 0.2394, 0.046, 0.8901], ["Y", 0.9363, 0.4361, 0.6399], ["Y", 0.2644, 0.7871, 0.9541], ["Y", 0.3437, 0.8169, 0.5357], ["O", 0.1299, 0.1276, 0.4818], ["Y", 0.46, 0.3017, 0.6102], ["Y", 0.6408, 0.334, 0.7907], ["O", 0.6138, 0.784, 0.8358], ["Y", 0.7261, 0.9695, 0.6957], ["O", 0.8024, 0.564, 0.6239], ["O", 0.7054, 0.8186, 0.6607], ["O", 0.3005, 0.0951, 0.9526], ["O", 0.8522, 0.1064, 0.9168], ["O", 0.7259, 0.3597, 0.9146], ["O", 0.036, 0.7556, 0.8179], ["O", 0.5796, 0.6754, 0.5974], ["O", 0.6917, 0.5025, 0.5582], ["Y", 0.5677, 0.604, 0.5331], ["Y", 0.0333, 0.9503, 0.7119], ["O", 0.8404, 0.776, 0.5903], ["Y", 0.0165, 0.1582, 0.6191], ["O", 0.0789, 0.6366, 0.753], ["O", 0.4193, 0.1192, 0.893], ["Y", 0.5257, 0.1019, 0.7457], ["O", 0.0328, 0.2383, 0.5552], ["O", 0.0319, 0.7221, 0.5399], ["Y", 0.4373, 0.565, 0.7914], ["Y", 0.8509, 0.13, 0.7789], ["O", 0.2095, 0.8472, 0.6894], ["Y", 0.6652, 0.8266, 0.5875], ["O", 0.7218, 0.7212, 0.5207], ["O", 0.2487, 0.58, 0.8159], ["O", 0.5116, 0.8564, 0.5498], ["O", 0.0966, 0.0184, 0.5764], ["Y", 0.0056, 0.1992, 0.9146], ["Y", 0.1176, 0.6473, 0.5988], ["Si", 0.7739, 0.5102, 0.7266], ["O", 0.3163, 0.349, 0.6519], ["O", 0.4878, 0.4385, 0.4988], ["O", 0.0148, 0.3974, 0.8071], ["O", 0.3958, 0.7582, 0.8369], ["Y", 0.9713, 0.8908, 0.5651], ["O", 0.929, 0.8722, 0.8796], ["O", 0.344, 0.8562, 0.7532], ["Y", 0.0677, 0.4052, 0.535], ["O", 0.7689, 0.7145, 0.8936], ["Y", 0.7277, 0.2861, 0.6908], ["Y", 0.5288, 0.76, 0.8924], ["O", 0.1794, 0.2368, 0.8941], ["O", 0.0649, 0.1204, 0.9738], ["O", 0.637, 0.9951, 0.598]]}, "structure_after_r2scan": {"lattice_angstrom": [[12.272, 0.0, 0.0], [0.0, 12.272, 0.0], [0.0, 0.0, 33.849]], "sites_fractional": [["Ga", 0.0371, 0.0102, 0.4593], ["Ga", 0.2031, 0.2359, 0.4566], ["Ga", 0.9717, 0.4774, 0.4452], ["Ga", 0.2739, 0.7751, 0.445], ["Ga", 0.4629, 0.9845, 0.4562], ["Ga", 0.7979, 0.2816, 0.4594], ["Ga", 0.5146, 0.4928, 0.4487], ["Ga", 0.7011, 0.7142, 0.4663], ["Sb", 0.1168, 0.3705, 0.4039], ["Sb", 0.3613, 0.1312, 0.4117], ["Sb", 0.1234, 0.8776, 0.4062], ["Sb", 0.3752, 0.6157, 0.4074], ["Sb", 0.6399, 0.3623, 0.4086], ["Sb", 0.8867, 0.1235, 0.4132], ["Sb", 0.6193, 0.8734, 0.4168], ["Sb", 0.8545, 0.6296, 0.4122], ["Ga", 0.9945, 0.2432, 0.3613], ["Ga", 0.2503, 0.0043, 0.3623], ["Ga", 0.9922, 0.745, 0.3644], ["Ga", 0.2477, 0.498, 0.3619], ["Ga", 0.4973, 0.2443, 0.3644], ["Ga", 0.7492, 0.9981, 0.3677], ["Ga", 0.5032, 0.7499, 0.365], ["Ga", 0.7489, 0.5007, 0.3625], ["Sb", 0.125, 0.125, 0.3172], ["Sb", 0.375, 0.375, 0.3172], ["Sb", 0.125, 0.625, 0.3172], ["Sb", 0.375, 0.875, 0.3172], ["Sb", 0.625, 0.125, 0.3172], ["Sb", 0.875, 0.375, 0.3172], ["Sb", 0.625, 0.625, 0.3172], ["Sb", 0.875, 0.875, 0.3172], ["Ga", 0.0, 0.0, 0.2719], ["Ga", 0.25, 0.25, 0.2719], ["Ga", 0.0, 0.5, 0.2719], ["Ga", 0.25, 0.75, 0.2719], ["Ga", 0.5, 0.0, 0.2719], ["Ga", 0.75, 0.25, 0.2719], ["Ga", 0.5, 0.5, 0.2719], ["Ga", 0.75, 0.75, 0.2719], ["Sb", 0.125, 0.375, 0.2266], ["Sb", 0.375, 0.125, 0.2266], ["Sb", 0.125, 0.875, 0.2266], ["Sb", 0.375, 0.625, 0.2266], ["Sb", 0.625, 0.375, 0.2266], ["Sb", 0.875, 0.125, 0.2266], ["Sb", 0.625, 0.875, 0.2266], ["Sb", 0.875, 0.625, 0.2266], ["Ga", 0.0, 0.25, 0.1813], ["Ga", 0.25, 0.0, 0.1813], ["Ga", 0.0, 0.75, 0.1813], ["Ga", 0.25, 0.5, 0.1813], ["Ga", 0.5, 0.25, 0.1813], ["Ga", 0.75, 0.0, 0.1813], ["Ga", 0.5, 0.75, 0.1813], ["Ga", 0.75, 0.5, 0.1813], ["Sb", 0.125, 0.125, 0.136], ["Sb", 0.375, 0.375, 0.136], ["Sb", 0.125, 0.625, 0.136], ["Sb", 0.375, 0.875, 0.136], ["Sb", 0.625, 0.125, 0.136], ["Sb", 0.875, 0.375, 0.136], ["Sb", 0.625, 0.625, 0.136], ["Sb", 0.875, 0.875, 0.136], ["Ga", 0.9974, 0.9985, 0.0889], ["Ga", 0.2601, 0.2477, 0.0883], ["Ga", 0.0042, 0.4952, 0.0909], ["Ga", 0.2533, 0.7482, 0.0883], ["Ga", 0.4931, 0.0071, 0.0903], ["Ga", 0.7507, 0.2509, 0.0901], ["Ga", 0.5016, 0.4936, 0.089], ["Ga", 0.7518, 0.7547, 0.0906], ["Sb", 0.1287, 0.3722, 0.0431], ["Sb", 0.3747, 0.1203, 0.0388], ["Sb", 0.1261, 0.8756, 0.0413], ["Sb", 0.3729, 0.6117, 0.042], ["Sb", 0.6291, 0.3701, 0.0408], ["Sb", 0.8636, 0.1201, 0.0434], ["Sb", 0.6209, 0.8813, 0.047], ["Sb", 0.8822, 0.6271, 0.0477], ["Ga", 0.0055, 0.2339, 0.0028], ["Ga", 0.1959, 0.0247, 0.9852], ["Ga", 0.0317, 0.7133, 0.9968], ["Ga", 0.2276, 0.5068, 0.9914], ["Ga", 0.5385, 0.2191, 0.9926], ["Ga", 0.7315, 0.0038, 0.9946], ["Ga", 0.5194, 0.7326, 0.0043], ["Ga", 0.7275, 0.532, 0.0037], ["O", 0.0818, 0.3092, 0.6417], ["Y", 0.8859, 0.4289, 0.9191], ["O", 0.3212, 0.9834, 0.5632], ["O", 0.1193, 0.896, 0.7675], ["O", 0.9121, 0.3703, 0.4789], ["O", 0.4824, 0.2336, 0.7775], ["O", 0.4128, 0.4369, 0.7437], ["Y", 0.9013, 0.1279, 0.5252], ["O", 0.8092, 0.9035, 0.9663], ["O", 0.3939, 0.623, 0.5448], ["O", 0.6127, 0.3179, 0.6429], ["Y", 0.1191, 0.2157, 0.8293], ["Y", 0.512, 0.8268, 0.7871], ["Y", 0.2787, 0.9951, 0.7768], ["O", 0.3647, 0.8733, 0.4721], ["Si", 0.305, 0.7911, 0.8653], ["Y", 0.7176, 0.1301, 0.6092], ["Si", 0.2039, 0.3029, 0.6231], ["Y", 0.1473, 0.4554, 0.7749], ["Y", 0.4971, 0.0131, 0.5586], ["O", 0.6737, 0.4014, 0.734], ["O", 0.4559, 0.9984, 0.7968], ["Y", 0.5545, 0.2461, 0.5139], ["Y", 0.7863, 0.7246, 0.9546], ["O", 0.1802, 0.5516, 0.5396], ["O", 0.0475, 0.5502, 0.4846], ["Y", 0.7575, 0.8615, 0.8569], ["Y", 0.4843, 0.9876, 0.9337], ["O", 0.511, 0.0742, 0.4973], ["Y", 0.9528, 0.6793, 0.8715], ["Y", 0.1917, 0.9121, 0.6203], ["O", 0.8384, 0.9729, 0.816], ["O", 0.8479, 0.4737, 0.8504], ["O", 0.1617, 0.6431, 0.9792], ["O", 0.264, 0.4438, 0.9436], ["O", 0.613, 0.9031, 0.9016], ["O", 0.5044, 0.2864, 0.9457], ["Si", 0.3197, 0.7767, 0.7089], ["O", 0.6235, 0.0957, 0.9662], ["O", 0.3909, 0.2492, 0.5488], ["Y", 0.9209, 0.6846, 0.768], ["O", 0.205, 0.4044, 0.7197], ["O", 0.2418, 0.5903, 0.6446], ["O", 0.9517, 0.2952, 0.8702], ["O", 0.9632, 0.3109, 0.9585], ["O", 0.2072, 0.3789, 0.5835], ["O", 0.9777, 0.4864, 0.5757], ["O", 0.2678, 0.7625, 0.5921], ["Y", 0.1143, 0.6591, 0.6913], ["O", 0.205, 0.7204, 0.491], ["O", 0.8223, 0.5374, 0.7655], ["O", 0.161, 0.9121, 0.944], ["Y", 0.3992, 0.6462, 0.612], ["O", 0.8207, 0.2829, 0.8077], ["Y", 0.3366, 0.4912, 0.6877], ["Y", 0.0198, 0.9356, 0.8273], ["O", 0.0255, 0.1013, 0.7952], ["O", 0.0558, 0.7944, 0.6174], ["O", 0.0074, 0.5809, 0.6509], ["O", 0.6007, 0.9071, 0.7368], ["Y", 0.5608, 0.3965, 0.8895], ["O", 0.9591, 0.9695, 0.5038], ["O", 0.2152, 0.3183, 0.502], ["O", 0.8531, 0.2381, 0.6384], ["O", 0.5905, 0.6119, 0.4676], ["O", 0.5244, 0.6672, 0.7581], ["O", 0.7332, 0.5971, 0.6988], ["O", 0.361, 0.8724, 0.8978], ["O", 0.0755, 0.0152, 0.6589], ["O", 0.9554, 0.7619, 0.7066], ["Si", 0.1162, 0.6373, 0.5105], ["O", 0.6927, 0.1662, 0.75], ["Y", 0.9681, 0.9355, 0.933], ["Y", 0.4192, 0.1953, 0.8375], ["O", 0.8764, 0.0025, 0.724], ["Y", 0.3355, 0.4327, 0.5385], ["Y", 0.2146, 0.5141, 0.884], ["O", 0.418, 0.7766, 0.6776], ["O", 0.8276, 0.7177, 0.8202], ["O", 0.8156, 0.5419, 0.9598], ["O", 0.5818, 0.1836, 0.5726], ["O", 0.4617, 0.449, 0.589], ["O", 0.3471, 0.101, 0.732], ["Y", 0.5768, 0.6948, 0.6966], ["Y", 0.7041, 0.5955, 0.8372], ["O", 0.2413, 0.3051, 0.7962], ["O", 0.2179, 0.8612, 0.8405], ["O", 0.2133, 0.1746, 0.6094], ["O", 0.0471, 0.5331, 0.8921], ["Y", 0.2155, 0.1286, 0.5469], ["O", 0.2573, 0.693, 0.8943], ["O", 0.8498, 0.4138, 0.6969], ["O", 0.2584, 0.0961, 0.8289], ["Y", 0.3297, 0.2669, 0.9286], ["O", 0.7444, 0.2159, 0.5047], ["Y", 0.854, 0.692, 0.6533], ["Y", 0.1936, 0.7261, 0.7879], ["Y", 0.704, 0.1755, 0.907], ["O", 0.6387, 0.6525, 0.9861], ["O", 0.8692, 0.0531, 0.5809], ["O", 0.4506, 0.7958, 0.9599], ["Y", 0.8336, 0.5866, 0.5595], ["O", 0.6696, 0.0987, 0.6711], ["Y", 0.6287, 0.4916, 0.6216], ["Y", 0.3261, 0.2793, 0.7422], ["O", 0.5989, 0.2379, 0.8544], ["O", 0.9674, 0.7484, 0.9489], ["O", 0.4938, 0.5625, 0.664], ["O", 0.5732, 0.5755, 0.8875], ["O", 0.3868, 0.3491, 0.8752], ["Si", 0.904, 0.3627, 0.8315], ["O", 0.2831, 0.6529, 0.7242], ["O", 0.582, 0.4628, 0.8196], ["O", 0.0635, 0.035, 0.8805], ["Y", 0.2414, 0.0289, 0.8904], ["Y", 0.9336, 0.416, 0.638], ["Y", 0.267, 0.7751, 0.9537], ["Y", 0.3432, 0.7999, 0.535], ["O", 0.1352, 0.1136, 0.4806], ["Y", 0.458, 0.2843, 0.609], ["Y", 0.6431, 0.3101, 0.7911], ["O", 0.6161, 0.7634, 0.8349], ["Y", 0.7258, 0.9492, 0.6952], ["O", 0.8012, 0.543, 0.6222], ["O", 0.7038, 0.799, 0.6605], ["O", 0.3065, 0.0758, 0.9526], ["O", 0.8562, 0.0909, 0.9174], ["O", 0.728, 0.342, 0.9138], ["O", 0.0395, 0.7339, 0.8188], ["O", 0.5783, 0.6582, 0.5975], ["O", 0.6893, 0.4846, 0.5575], ["Y", 0.5658, 0.5873, 0.5328], ["Y", 0.0336, 0.9278, 0.7108], ["O", 0.8398, 0.7557, 0.5901], ["Y", 0.0151, 0.1387, 0.6181], ["O", 0.0808, 0.6145, 0.7533], ["O", 0.4191, 0.1043, 0.8924], ["Y", 0.5248, 0.0793, 0.7461], ["O", 0.0287, 0.2204, 0.5537], ["O", 0.0346, 0.7081, 0.5388], ["Y", 0.4396, 0.5408, 0.7909], ["Y", 0.8536, 0.1075, 0.7775], ["O", 0.2065, 0.8256, 0.6888], ["Y", 0.6646, 0.8082, 0.586], ["O", 0.7214, 0.7054, 0.5208], ["O", 0.2524, 0.5591, 0.8158], ["O", 0.5115, 0.8391, 0.5483], ["O", 0.096, 0.0001, 0.5756], ["Y", 0.01, 0.1843, 0.9153], ["Y", 0.1154, 0.6293, 0.5979], ["Si", 0.7704, 0.4896, 0.7249], ["O", 0.3137, 0.3291, 0.6503], ["O", 0.4871, 0.4243, 0.4976], ["O", 0.0165, 0.3755, 0.8063], ["O", 0.3976, 0.7401, 0.8369], ["Y", 0.9706, 0.8721, 0.5645], ["O", 0.9306, 0.8563, 0.8789], ["O", 0.3422, 0.8335, 0.7526], ["Y", 0.0663, 0.3884, 0.5335], ["O", 0.7709, 0.6974, 0.8933], ["Y", 0.7265, 0.2655, 0.6902], ["Y", 0.5308, 0.7422, 0.8916], ["O", 0.1834, 0.2182, 0.894], ["O", 0.0717, 0.1111, 0.9745], ["O", 0.6357, 0.9762, 0.5974]]}, "definitions": "The barrier for holes is the channel's valence edge less the insulator's, and that for electrons is the insulator's conduction edge less the channel's. By our own rule, the glass's valence edge passes over one filled level for every 20 anions, which in oxides usually puts it 0.2 to 0.7 eV under the highest, and with nitrogen can put it further. Its conduction edge passes over up to as many empty levels that are spread over fewer than ten atoms.", "run_times": ["r²SCAN and HSE06 on the channel's crystal in our DFT code (8 atoms): 64 s on 16 vCPUs (AMD EPYC).", "melt, quench and vibrations of the glass with PET-MAD, 6 runs (102 atoms): 940 to 2,115 s each on 4 vCPUs (AMD EPYC, Intel Xeon).", "r²SCAN relaxation of the glass in our DFT code, 6 runs (102 atoms): 167 to 469 s each on 16 vCPUs (AMD EPYC, Intel Xeon).", "levels of the glass in our DFT code, once with HSE06 and twice with dielectric-dependent PBE0, 6 runs (102 atoms): 212 to 444 s each on 16 vCPUs (AMD EPYC, Intel Xeon).", "melt and quench of the insulator on the channel with PET-MAD, 10 runs (253 atoms): 1,223 to 1,869 s each on 16 vCPUs (AMD EPYC).", "r²SCAN relaxation of the stack in our DFT code, 10 runs (253 atoms): 307 to 991 s each on 16 vCPUs (AMD EPYC, Intel Xeon)."]}